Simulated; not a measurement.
{"title": "A matched pair for the selective deposition of Mo: MoCl₅, with aniline as the inhibitor, on Mo(110) and on methylated SiO₂", "precursor": "MoCl₅ [molybdenum pentachloride]", "inhibitor": "aniline", "co-reactant": "H₂ [hydrogen]", "series": ["Selective deposition: MoCl₅ [molybdenum pentachloride], after aniline, on two surfaces. The first is bare Mo(110), and the second is each member in turn"], "method": "Plane-wave PAW DFT, on periodic slabs. Learned potentials quenched any glass and proposed the poses and paths, and r²SCAN+rVV10 refined the lowest, so it gives the structures, bond lengths and charges. The other functionals' energies are single points on those structures, with hybrids only where the slab has a gap. A lower pose or path may exist, and only a few sorts of first reaction were searched. On a layer those were up to three sorts at what is left of the surface, and one attack on the inhibitor.", "known_errors": "Such calculations failed our test of whether they predict a measured selectivity. A kinetic rule, which we fixed beforehand, turned their energies into a call of growth on one surface, on the other, or with no selectivity. It was right for 22 of 50 published cases (44%), where always saying “no selectivity” is right for 25. Of the 25 selective cases it got 6 and had 3 backwards, and it called 9 of the other 25 selective. Where all the functionals agreed it was right for 19 of 38. On 24 further cases it got 11, as does that same guess. This tests the slabs, the energies and that rule together, and says nothing of any one energy's accuracy. The simpler comparisons of rates that are given here weren't tested themselves, and neither they nor the methods' agreement should be read as a forecast of whether or where a film grows. Each surface is one small, ideal patch, which is taken to stay as it is. A rate is that of the most reactive site that was found, however scarce, so a face with few such sites can seem as reactive as one with many. Steps, grain boundaries, dirt, later reactions, the precursor's decomposition in the gas and the growth of nuclei are left out, so a ratio of first steps' rates isn't a film's selectivity. This method's transition states missed our check against measurements: r²SCAN+rVV10 put 18 of 19, mostly of small molecules on silicon and metals, lower against the gas than experiments do, and was off by 0.38 eV on average (76% of their mean size, or 3.7 decades in a rate at 250 °C), and rev-vdW-DF2 by 0.30 eV (59%). A second check judged r²SCAN+rVV10's mean errors by pass marks that we fixed beforehand. Its measurements are mostly of small molecules, and its desorptions mostly of weakly bound ones, near 200 K. The 55 free-energy barriers to desorption from metals were 22% off, mostly too high, which passes, but is no better than guessing one value for all (rev-vdW-DF2 was 30% off, mostly too low, and misses). Without Au and Ag r²SCAN+rVV10's error is 32%, which would miss. The 31 on bare oxides and graphite were 18% off, which passes (rev-vdW-DF2 was 29% off, and misses). The 20 prefactors of desorption were 1.5 decades off, mostly too high, which only just passes, but is no better than guessing one value for all. The 16 free-energy barriers to a first reaction on metals were 26% off, mostly too low, which misses (rev-vdW-DF2 was 26% off, mostly too low, and misses). The 14 free-energy barriers to a layer's decomposition on metals were 51% off, mostly too high, which misses, and is no better than guessing one value for all (rev-vdW-DF2 was 50% off, and misses). The worst was four times too high, in a perfect layer that left its fragments no free site, and 3 more layers gave no value. The 10 chances that a precursor reacts at a collision were 4.2 decades off, too high in 8, which misses, and is no better than guessing one value for all (rev-vdW-DF2 was 4.0 decades off, too high in 8, and misses). About half of those references are our estimates from the dose that saturates a face, whereas the calculation is for its best site. The 12 chances that H₂ or CH₄ reacts at a collision with a metal were 1.6 decades off, too high in 12, which passes (rev-vdW-DF2 was 1.0 decades off, too high in 10, and passes). The 43 full layers' densities were 27% off, which misses. On metals the outcome was right for 42 of 43 molecules that react on heating, and 18 of 27 that leave whole, which misses. Another 5 of its slowest cases hadn't ended. No rate was checked for a precursor of Mo, Ru or Hf, on a native oxide, or for any precursor on a layer. The methylated SiO₂ slab may not be in its lowest form. ", "definitions": "Energies are electronic ones, in eV, with no zero-point term. A binding energy, a top and a reaction energy count from the surface and the molecule apart, and are negative where they lie lower. A reaction's top is its highest saddle, or what stands in for one, and its products may lie higher still. Its barrier is that top above the whole molecule's bound state, as it's given. No barrier was searched between that state and the gas or a path's start, so the desorption barrier is taken as the binding's size. A reaction's values are those of the site where its path was followed, and its product may lie lower at another. A table of the fastest reaction's rates takes each method's own fastest at each temperature. But on a layer each reaction's way in from the gas was followed too, and gives the top where it's the harder step. A layer's loss counts from the intact layer, with any co-reactant apart. It's that of one of the better-held molecules, so a weaker one may go sooner, and the last ones later. A method that has no value for it is given r²SCAN+rVV10's in the fates. Those and the uptakes are a freshly dosed layer's, before any co-reactant. A star marks what is bound to the surface, and ·H a molecule or ligand that has taken up a hydrogen.", "rates": {"about": "Rates are by transition-state theory, from each named method's energies on r²SCAN+rVV10's structures, with a value for each temperature. The spread is the range of the methods' logarithms. rev-vdW-DF2 and optB88-vdW are close kin, so their agreement shows little. Gases are ideal, with their translation, rigid rotation, symmetry number and spin. Calculated vibrations are r²SCAN+rVV10's harmonic ones, of the whole molecule and of the surface's light atoms that it engages. A small imaginary one counts as real, and any under 50 cm⁻¹ is raised to that. Vibrations from the clean face are r²SCAN+rVV10's harmonic ones for the same sort of state without the inhibitor, so they leave out any entropy that crowding takes. Estimated vibrations come from a rule of ours, which turns a gas's rigid motions into soft vibrations and is fitted to calculated ones, so their prefactors are only typical ones. On 919 calculated states, most of them outside that fit, it misses the free energy's thermal part by 12% on average (about 13-fold in a rate at 280 °C), and by far more with bulky ligands, so it's shifted to match a like calculated state where there is one. Every site is taken to cover 0.2 nm², to match the calculated one, to ignore its neighbours and to trap each molecule that strikes it while it's empty. Desorption follows from that by detailed balance. “At once” marks a constant over kT/h, about 10¹³ s⁻¹, where this theory fails and no spread is given. A reaction's rate is how fast an unreacted site is converted for good, if that were its only reaction. A product can fall back until its by-product leaves, or until a further step uses it up, which is assumed to take a second. Only the time that a site spends unreacted is counted, so a rate can exceed that step's. A reaction with no barrier, whose product lies below the bound molecule, is taken straight from the gas, with no wait as that molecule, so its rate is an upper limit. A layer's group that leaves as a molecule counts as lost only once it's in the gas. An H atom that splits off an arriving molecule on a metal is assumed not to return. The rate includes the wait for a molecule, so it can't exceed the collisions, and methods that all reach that limit may still differ on the barrier. Tunnelling, other conformers and a weakly bound molecule's free gliding are left out, so the spread isn't the whole error. These are single steps on an ideal face, and not rates of growth.", "celsius": [250, 400, 550], "pressures_Pa": {"precursor": 10, "inhibitor": 100, "co-reactant": 100}}, "surfaces": {"Mo(110)": {"is": "bare Mo(110)", "work_function_eV": {"r²SCAN+rVV10": 4.74}}, "methylated SiO₂": {"is": "amorphous SiO₂ with 4.1 Si–CH₃ per nm²", "note": "This is one patch of 1.5 nm² of one glass, whose sites differ from each other and from other patches'. It has strained small rings, and hollows about 5 Å deep. Its CH₃ are crowded, so taking one off can also release strain.", "slab's_band_edges_from_the_vacuum_eV": {"r²SCAN+rVV10": {"highest_filled": -7.25, "lowest_empty": -1.11}, "HSE06-D3(BJ)": {"highest_filled": -7.93, "lowest_empty": -0.94}}}}, "precursor_on_the_clean_surfaces": {"Mo(110)": {"cell": "1.12 nm², 64 atoms before the gas, 3×3 k-points and 510 eV", "doubts": ["Some of these results are doubtful; see the notes after them."], "whole_molecule": {"held_by": "4 bonds between its Mo and the face's Mo and 8 bonds between its Cl and the face's Mo", "shortest_distances_Å": {"its Mo to the face's Mo": 2.58, "its Cl to the face's Mo": 2.41}, "its_most_stretched_bond": "Mo–Cl, by 16%", "bader_charge_of_the_bound_molecule_e": -1.8, "binding_energy_eV": {"r²SCAN+rVV10": -6.78, "rev-vdW-DF2": -6.31, "optB88-vdW": -6.23, "spread": "0.55 eV (8%)"}, "vibrations": "calculated", "desorption": {"log10_prefactor_per_second_at_400_C": 17.4, "log10_rate_constant_per_second": {"r²SCAN+rVV10": [-46.6, -32.3, -23.3], "rev-vdW-DF2": [-42.0, -28.8, -20.4], "optB88-vdW": [-41.3, -28.2, -19.9], "spread": [5.3, 4.1, 3.4]}}}, "fastest_reaction_by_r²SCAN+rVV10_at_400_C": {"equation": "MoCl₅ → MoCl₄* + Cl*", "doubts": ["Some of these results are doubtful; see the notes after them."], "sort": "scission of its Mo–Cl bond", "bader_charge_of_the_gas's_atoms_at_its_end_e": -2.19, "vibrations": "calculated", "notes_on_the_results": {"doubts": ["No barrier was found on the path to its product, so its rate is an upper limit."]}}, "log10_rate_of_the_fastest_reaction_per_site_per_second": {"r²SCAN+rVV10": [4.1, 4.1, 4.0], "rev-vdW-DF2": [4.1, 4.1, 4.0], "optB88-vdW": [4.1, 4.1, 4.0], "spread": [0.0, 0.0, 0.0]}, "notes_on_the_results": {"doubts": ["The search for poses also met a reacted state (MoCl₅ → MoCl₃* + Cl* + Cl*) at about -7.7 eV in r²SCAN+rVV10, below the bound molecule and every product on the surface that is given. No path to it is given, so the molecule may be held more firmly than these values and rates suggest."]}}}, "inhibitor_on_the_clean_surfaces": {"Mo(110)": {"cell": "1.12 nm², 64 atoms before the gas, 3×3 k-points and 510 eV", "whole_molecule": {"held_by": "10 bonds between its C and the face's Mo and 1 bond between its N and the face's Mo", "shortest_distances_Å": {"its C to the face's Mo": 2.2, "its N to the face's Mo": 2.3}, "its_most_stretched_bond": "C–C, by 5%", "bader_charge_of_the_bound_molecule_e": -0.97, "binding_energy_eV": {"r²SCAN+rVV10": -3.47, "rev-vdW-DF2": -3.16, "optB88-vdW": -2.94, "spread": "0.53 eV (15%)"}, "vibrations": "calculated", "desorption": {"log10_prefactor_per_second_at_400_C": 18.8, "log10_rate_constant_per_second": {"r²SCAN+rVV10": [-14.3, -6.9, -2.2], "rev-vdW-DF2": [-11.3, -4.6, -0.3], "optB88-vdW": [-9.2, -2.9, 1.0], "spread": [5.1, 4.0, 3.2]}}}, "fastest_reaction_by_r²SCAN+rVV10_at_400_C": {"equation": "aniline → NHPh* + H*, by N–H scission", "doubts": ["Some of these results are doubtful; see the notes after them."], "sort": "scission of its N–H bond", "lengths_at_its_top_Å": {"N–H, parting": 1.4}, "bader_charge_of_the_gas's_atoms_at_its_end_e": -1.69, "barrier_eV": {"r²SCAN+rVV10": 0.92, "rev-vdW-DF2": 0.9, "optB88-vdW": 0.92, "spread": "0.02 eV (2%)"}, "top_eV": {"r²SCAN+rVV10": -2.55, "rev-vdW-DF2": -2.26, "optB88-vdW": -2.02, "spread": "0.53 eV (21%)"}, "vibrations": "calculated", "log10_prefactor_per_second_at_400_C": 13.5, "notes_on_the_results": {"doubts": ["By r²SCAN+rVV10 at 400 °C its H could return within a second, so its rate holds only if that H is carried off.", "Its reaction energy is that of a lower form of the product, to which no way was calculated."]}}, "log10_rate_of_the_fastest_reaction_per_site_per_second": {"r²SCAN+rVV10": [5.3, 5.3, 5.3], "rev-vdW-DF2": [5.3, 5.3, 5.3], "optB88-vdW": [5.3, 5.3, 5.3], "spread": [0.0, 0.0, 0.0]}, "other_reactions": [{"equation": "aniline → C₆H₆N* + H*, by C–H scission"}]}, "methylated SiO₂": {"cell": "1.45 nm², 113 atoms before the gas, 1×1 k-points and 540 eV", "whole_molecule": {"held_by": "no bond or hydrogen bond, going by distances", "shortest_distances_Å": {"its H to the face's O": 2.39}, "bader_charge_of_the_bound_molecule_e": 0.03, "binding_energy_eV": {"r²SCAN+rVV10": -0.83, "rev-vdW-DF2": -0.76, "optB88-vdW": -1.04, "HSE06-D3(BJ)": -0.93, "ωB97M-V": -0.92, "spread": "0.28 eV (34%)"}, "vibrations": "calculated", "desorption": {"log10_prefactor_per_second_at_400_C": 16.6, "log10_rate_constant_per_second": {"r²SCAN+rVV10": [10.0, 11.5, 12.4], "rev-vdW-DF2": [10.7, 12.0, 12.8], "optB88-vdW": [8.0, 9.9, 11.1], "HSE06-D3(BJ)": [9.1, 10.8, 11.8], "ωB97M-V": [9.1, 10.8, 11.9], "spread": [2.7, 2.1, 1.7]}}}, "fastest_reaction_by_r²SCAN+rVV10_at_400_C": {"equation": "aniline → NHPh* + H*, by N–H scission, opening one of the face's Si–O bonds", "doubts": ["Some of these results are doubtful; see the notes after them."], "sort": "scission of its N–H bond", "lengths_at_its_top_Å": {"N–H, parting": 1.47, "O–Si, parting": 1.94, "H–O, forming": 1.08, "N–Si, forming": 1.85}, "bader_charge_of_the_gas's_atoms_at_its_end_e": -0.11, "barrier_eV": {"r²SCAN+rVV10": 1.28, "rev-vdW-DF2": 1.28, "optB88-vdW": 1.38, "HSE06-D3(BJ)": 1.24, "ωB97M-V": 1.33, "spread": "0.14 eV (11%)"}, "top_eV": {"r²SCAN+rVV10": 0.45, "rev-vdW-DF2": 0.52, "optB88-vdW": 0.34, "HSE06-D3(BJ)": 0.31, "ωB97M-V": 0.41, "spread": "0.21 eV (47%)"}, "vibrations": "calculated", "log10_prefactor_per_second_at_400_C": 11.6, "notes_on_the_results": {"doubts": ["By r²SCAN+rVV10 at 400 °C its product mostly falls back, so its rate rests on the assumed further step, and would be higher if that is quicker.", "One of its bonds parts where no saddle was located, so its saddle is that of another stage."]}}, "log10_rate_of_the_fastest_reaction_per_site_per_second": {"r²SCAN+rVV10": [-9.0, -9.8, -10.3], "rev-vdW-DF2": [-11.2, -11.5, -11.7], "optB88-vdW": [-9.3, -10.0, -10.4], "HSE06-D3(BJ)": [-8.1, -9.1, -9.7], "ωB97M-V": [-8.5, -9.4, -9.9], "spread": [3.1, 2.4, 2.0]}}}, "inhibitor_layers": {"Mo(110)": {"form": "a layer of C₆H₆N from aniline, held by N–Mo and C–Mo bonds (aniline → C₆H₆N* + ½ H₂)", "molecules_in_the_cell": 4, "molecules_per_nm2": 2.6, "height_Å": 2.8, "bonds_to_the_face": {"N–Mo": {"for_each_molecule": 2.2, "mean_Å": 2.29}, "C–Mo": {"for_each_molecule": 9.5, "mean_Å": 2.43}}, "share_of_the_face_hidden_from_above": 0.93, "widest_opening_from_above_Å": 1.1, "widest_opening_with_one_missing_Å": 4.7, "energy_of_adding_the_first_eV": {"r²SCAN+rVV10": -3.3, "rev-vdW-DF2": -3.06, "optB88-vdW": -2.84, "spread": "0.46 eV (14%)"}, "loss_by_H₂": {"equation": "C₆H₆N* + H₂ → aniline + H*", "doubts": ["Some of these results are doubtful; see the notes after them."], "top_eV": {"r²SCAN+rVV10": 1.12, "rev-vdW-DF2": 1.14, "optB88-vdW": 1.23, "spread": "0.11 eV (10%)"}, "note": "In r²SCAN+rVV10 its top is crossed far faster than this, and the rate is set by the escape of what leaves.", "reaction_energy_with_the_by_product_adsorbed_eV": {"r²SCAN+rVV10": -0.27, "rev-vdW-DF2": -0.11, "optB88-vdW": -0.04, "spread": "0.23 eV (85%)"}, "reaction_energy_with_the_by_product_in_the_gas_eV": {"r²SCAN+rVV10": 2.42, "rev-vdW-DF2": 2.2, "optB88-vdW": 2.02, "spread": "0.40 eV (17%)"}, "the_same_with_the_product_settled_to_a_lower_form_which_the_rates_do_not_use_eV": {"r²SCAN+rVV10": 2.03, "rev-vdW-DF2": 1.83, "optB88-vdW": 1.66, "spread": "0.37 eV (18%)"}, "vibrations": "calculated", "notes_on_the_results": {"doubts": ["A stretch of its way has no located saddle, and a higher one may lie there.", "One of its bonds parts where no saddle was located, so its saddle is that of another stage.", "The layer is crowded, in that its weakest molecule gains 0.5 eV less than a lone one in r²SCAN+rVV10. Any one molecule's loss can relieve that, so a fast loss may only thin the layer."]}}}, "methylated SiO₂": {"form": "a layer of C₆H₆N and H from aniline, held by N–Si bonds, in which each molecule has opened one of the face's own bonds (aniline → C₆H₆N* + H*)", "doubts": ["Some of these results are doubtful; see the notes after them."], "molecules_in_the_cell": 4, "molecules_per_nm2": 2.8, "height_Å": 4.1, "bonds_to_the_face": {"N–Si": {"for_each_molecule": 1.0, "mean_Å": 1.73}}, "hydrogen_bonds": {"the face's O–H to its N": {"for_each_molecule": 0.2, "mean_Å": 2.0}}, "share_of_the_face_hidden_from_above": 0.73, "widest_opening_from_above_Å": 4.7, "widest_opening_with_one_missing_Å": 4.7, "face's_protons_left_in_the_cell": {"O–H": 4}, "energy_of_adding_the_first_eV": {"r²SCAN+rVV10": -1.29, "rev-vdW-DF2": -1.26, "optB88-vdW": -1.42, "HSE06-D3(BJ)": -1.39, "ωB97M-V": -1.32, "spread": "0.16 eV (12%)"}, "notes_on_the_results": {"doubts": ["By r²SCAN+rVV10 this form wouldn't be taken up in 100 s at 100 Pa and then stay for a second, between 100 and 300 °C, so the layer may not form.", "Its first molecule's energy is -1.29 eV in r²SCAN+rVV10, where the separate calculation of its reactions on the clean face gave -0.45, at another site or in another pose or cell."]}}}, "precursor_on_a_full_layer": {"Mo(110)": {"cell": "1.54 nm², with 140 atoms in the slab and its layer, 2×2 k-points and a cutoff of 510 eV", "doubts": ["Some of these results are doubtful; see the notes after them."], "whole_molecule": {"held_by": "the charge that it has traded with the surface, with hydrogen bonding of its Cl to an inhibitor's H", "shortest_distances_Å": {"its Cl to an inhibitor's H": 2.27}, "height_of_its_Mo_above_the_undisturbed_layer's_highest_heavy_atom_Å": 3.3, "bader_charge_of_the_bound_molecule_e": -0.88, "binding_energy_eV": {"r²SCAN+rVV10": -2.32, "rev-vdW-DF2": -1.84, "optB88-vdW": -2.09, "spread": "0.48 eV (21%)"}, "vibrations": "estimated", "desorption": {"log10_prefactor_per_second_at_400_C": 16.8, "log10_rate_constant_per_second": {"r²SCAN+rVV10": [-4.1, 0.6, 3.5], "rev-vdW-DF2": [0.5, 4.1, 6.4], "optB88-vdW": [-2.0, 2.3, 4.9], "spread": [4.6, 3.5, 2.9]}}}, "fastest_reaction_by_r²SCAN+rVV10_at_400_C": {"equation": "[C₆H₅N]H* + MoCl₅ → [C₆H₅N]MoCl₄* + HCl, where the inhibitor's group is in square brackets", "sort": "an attack at the inhibitor's own N–H", "lengths_at_its_top_Å": {"N–H, parting": 1.53, "H–Cl, forming": 1.43, "Mo–N, forming": 1.88}, "barrier_eV": {"r²SCAN+rVV10": 1.76, "rev-vdW-DF2": 1.5, "optB88-vdW": 1.49, "spread": "0.27 eV (15%)"}, "reaction_energy_with_the_by_product_in_the_gas_eV": {"r²SCAN+rVV10": -0.73, "rev-vdW-DF2": -0.54, "optB88-vdW": -0.74, "spread": "0.20 eV (27%)"}, "desorption_barrier_of_the_by_product_eV": {"r²SCAN+rVV10": 0.6, "rev-vdW-DF2": 0.57, "optB88-vdW": 0.63, "spread": "0.06 eV (10%)"}, "vibrations": "estimated", "log10_prefactor_per_second_at_400_C": 12.0}, "note_on_the_rates": "They take the molecule to wait as the bound ion, whose coverage isn't known. An empty site's rate, which is an upper limit, has a log10 of 2.3 at 400 °C in r²SCAN+rVV10.", "log10_rate_of_the_fastest_reaction_per_site_per_second": {"r²SCAN+rVV10": [-1.2, 1.1], "rev-vdW-DF2": [-2.4, 0.5, 0.4], "optB88-vdW": [-2.3, 0.9, 2.0]}, "notes_on_the_results": {"doubts": ["The bound precursor is partly or wholly an ion, with no bond to the face or the layer. Such ions repel, so this binding holds only for about one to a cell, and doesn't show that they would fill the sites. No hybrid checked that transfer of charge, which semilocal functionals tend to overstate."]}}, "methylated SiO₂": "It wasn't calculated, since this layer isn't shown to stay at any of these temperatures, by any of the methods."}, "precursor_on_a_layer_with_one_molecule_missing": {"Mo(110)": {"cell": "1.54 nm², with 127 atoms in the slab and its layer, 2×2 k-points and a cutoff of 510 eV", "not_searched": ["No further reaction was searched, since in the learned potential the precursor reacts freely with the face itself."], "whole_molecule": {"held_by": "bonding of its Mo to the face's Mo and bonding of its Cl to the face's Mo", "shortest_distances_Å": {"its Cl to the face's Mo": 2.48, "its Mo to the face's Mo": 2.53}, "height_of_its_Mo_above_the_undisturbed_layer's_highest_heavy_atom_Å": -0.2, "bader_charge_of_the_bound_molecule_e": -2.05, "binding_energy_eV": {"r²SCAN+rVV10": -6.45, "rev-vdW-DF2": -5.9, "optB88-vdW": -5.85, "spread": "0.60 eV (9%)"}, "vibrations": "estimated", "desorption": {"log10_prefactor_per_second_at_400_C": 18.1, "log10_rate_constant_per_second": {"r²SCAN+rVV10": [-42.8, -29.2, -20.6], "rev-vdW-DF2": [-37.5, -25.1, -17.2], "optB88-vdW": [-37.0, -24.7, -16.9], "spread": [5.8, 4.5, 3.7]}}}, "fastest_reaction_by_r²SCAN+rVV10_at_400_C": {"equation": "MoCl₅ → MoCl₄* + Cl*", "doubts": ["Some of these results are doubtful; see the notes after them."], "sort": "scission of its Mo–Cl bond", "reaction_energy_eV": {"r²SCAN+rVV10": -6.49, "rev-vdW-DF2": -5.87, "optB88-vdW": -5.77, "spread": "0.72 eV (11%)"}, "vibrations": "from the clean face and estimated", "notes_on_the_results": {"doubts": ["No barrier was found on the path to its product, so its rate is an upper limit.", "That nothing hinders its way from the gas is the learned potential's finding alone."]}}, "log10_rate_of_the_fastest_reaction_per_site_per_second": {"r²SCAN+rVV10": [4.1, 4.1, 4.0], "rev-vdW-DF2": [4.1, 4.1, 4.0], "optB88-vdW": [4.1, 4.1, 4.0], "spread": [0.0, 0.0, 0.0]}}, "methylated SiO₂": "It wasn't calculated, since this layer isn't shown to stay at any of these temperatures, by any of the methods."}, "comparison": {"about": "These are calculated steps on ideal slabs, and no forecast of whether or where a film grows, even where the methods agree. A rule that we built on such steps called 22 of 50 published cases of selective deposition rightly (44%), where always saying “no selectivity” gets 25. What follows comes from the same states as the rates above. The precursor's uptake is how often an empty site gains it for at least a second. Where the bound molecule stays that long, every collision is assumed to count, less any that a calculated saddle before that state turns back. Otherwise it's the collisions times the chance of its likeliest reaction that leaves its central atom there. It has a range where a product can fall back or carry that atom off, or where the whole molecule, if it ignored its neighbours, would fill most sites but leaves within a second, as the further step that uses that state up takes a second or no time. Where r²SCAN+rVV10 has a by-product leave within that second, its calculated exit is the further step, and gives no range. By our own criterion the inhibitor stays where a lone molecule takes the layer's form within 100 s at 100 Pa, and then can't return to the gas within a second. A form that loses an H to a metal, or an acidic one to a bare metallic nitride's N or a metal's adsorbed O (whose hop to the metal is assumed), stays instead unless it's over 0.2 eV uphill in free energy, with that H adsorbed or gone as H₂ at 0.1 Pa, and always where we lack the H's energy. The layer is then taken to be complete, unless heat removes one of its molecules, or takes one over the top of a scission on a metal (other than a β hydrogen's), within a second, which may only thin it, and the precursor then has no rate. Nor has it where a form that wouldn't last crosses such a top, or loses one of two fragments other than H, sooner than it returns to the gas. Otherwise, where no form stays the surface is taken to be clean, though a few molecules may still break there, and where only another form does, whose layer wasn't calculated, the precursor has no rate. A layer is full by our own cut-off on what a further molecule gains, and a missing molecule's site is as it was before the inhibitor came. Further bonds, cross-links and reactions of a molecule's leftover ligands are left out, and only a few sorts of loss were searched. A form that has given off a by-product is assumed not to return, though on a hydroxylated oxide it might, by taking a neighbouring OH's proton.", "the_inhibitor's_fate": {"Mo(110)": {"note": "These leave out its decomposition, which has no calculated rate.", "r²SCAN+rVV10": ["stays unless it decomposes", "stays unless it decomposes", "stays unless it decomposes"], "rev-vdW-DF2": ["stays unless it decomposes", "stays unless it decomposes", "stays unless it decomposes"], "optB88-vdW": ["stays unless it decomposes", "stays unless it decomposes", "stays unless it decomposes"]}, "methylated SiO₂": {"r²SCAN+rVV10": ["doesn't stay by the paths that were found", "doesn't stay", "doesn't stay"], "rev-vdW-DF2": ["doesn't stay by the paths that were found", "doesn't stay", "doesn't stay"], "optB88-vdW": ["doesn't stay by the paths that were found", "doesn't stay", "doesn't stay"], "HSE06-D3(BJ)": ["doesn't stay by the paths that were found", "doesn't stay", "doesn't stay"], "ωB97M-V": ["doesn't stay by the paths that were found", "doesn't stay", "doesn't stay"]}}, "log10_of_the_precursor's_uptake_on_Mo(110)_over_that_on_methylated SiO₂": {"without the inhibitor": {"r²SCAN+rVV10": ["18.3 to 28.8", "15.4 to 26.0", "13.5 to 24.2"], "rev-vdW-DF2": ["18.9 to 29.3", "15.8 to 26.4", "13.8 to 24.5"], "optB88-vdW": ["17.0 to 27.4", "14.4 to 24.9", "12.6 to 23.3"], "spread": [1.9, 1.5, 1.2]}}, "at_400_C": {"the inhibitor": "By r²SCAN+rVV10, on Mo(110) the inhibitor stays unless it decomposes, and on methylated SiO₂ it doesn't stay. On Mo(110) no rate is given for the layer's loss by heat. The film's own surface is like Mo(110), so in this model further doses of the inhibitor would fare on the film as they do there.", "without the inhibitor": "By r²SCAN+rVV10, on Mo(110) the precursor binds by 6.8 eV and stays, and is assumed to be taken up at every collision, which is an upper limit, as any barrier on its way in is left out. On methylated SiO₂ the precursor is taken up by reacting (MoCl₅ → MoCl₄* + Cl*, opening one of the face's Si–O bonds), at under 10^-10 s⁻¹. Its calculated uptake is at least tenfold faster on Mo(110) by all 3 methods."}}, "run_times": {"about": "Measured hours of all the calculations that this pair draws on, most of which other records share. A card is a GPU.", "programs": ["dft", "dft", "PET-MAD-S 1.6.0", "simple-dftd3 1.7"], "r²SCAN+rVV10": {"core_hours": 1106.96, "card_hours": 0.94}, "rev-vdW-DF2": {"core_hours": 104.68}, "optB88-vdW": {"core_hours": 103.38}, "HSE06-D3(BJ)": {"core_hours": 37.21, "card_hours": 0.01}, "ωB97M-V": {"core_hours": 47.04}, "searches, and other runs": {"core_hours": 465.6, "card_hours": 0.21}}}